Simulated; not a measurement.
{"formula": "Sr2YCu2AlO7", "space_group": "Ima2", "property": "effective masses", "method": {"name": "r²SCAN without spin–orbit coupling or phonons, as the bare bands' conductivity masses, averaged over each edge's carriers at 300 K", "program": "The DFT code and BoltzTraP2 26.3.1", "known_error": "We have no test on magnets, whose masses depend strongly on the functional."}, "notes": ["A carrier's mass is the harmonic mean over directions.", "The distance to the next band is the least at one k-point, among the states within 0.1 eV of the edge.", "The moments are held in their order, which a real crystal may have lost at 300 K. Another order, even of nearly the same energy, can halve or double a heavy mass.", "Values are capped at 50 mₑ. A heavier mass is only rough, and the interpolation's noise can make it far too light.", "Coordinates of k are in the reciprocal axes of the conventional cell.", "The remaining notes are on the crystal's structure and ground state.", "A non-collinear magnetic order, of which none was calculated, may be lower.", "r²SCAN can choose the wrong magnetic order, or give one to a crystal that really has none."], "caution": "Some of these results are doubtful; see the notes after them.", "structure": {"cell": {"a": 22.528, "b": 5.487, "c": 5.359}, "sites": [["Sr", "8c", 0.1528, 0.0173, 0], ["Y", "4a", 0, 0, 0.0027], ["Cu", "8c", 0.0729, -0.0006, 0.5035], ["Al", "4b", 0.25, 0.5742, 0.9665], ["O", "4b", 0.25, 0.6476, 0.6407], ["O", "8c", 0.0626, 0.2451, 0.249], ["O", "8c", 0.0659, 0.7459, 0.2578], ["O", "8c", 0.1799, 0.0514, 0.5239]], "relaxed_in": "r²SCAN", "starting_structure": "a calculated one from the Materials Project"}, "values": {"electron_mass_mₑ": 1.0, "electron_masses_by_direction_mₑ": {"along c": 0.7, "along b": 0.7, "along a": "over 50"}, "electron_density_of_states_mass_mₑ": 2.2, "effective_density_of_conduction_states_at_300_K_per_cm3": 8.2e+19, "conduction_bottom_at": "zone-boundary point k = (0, 0.5, 0.5)", "distance_to_the_next_conduction_band_of_its_spin_eV": 0.0, "hole_mass_mₑ": 0.61, "hole_masses_by_direction_mₑ": {"along b": 0.33, "along c": 0.51, "along a": "over 50"}, "hole_density_of_states_mass_mₑ": 2.2, "effective_density_of_valence_states_at_300_K_per_cm3": 8e+19, "valence_top_at": "near k = (0, 0.48, 0)", "distance_to_the_next_valence_band_of_its_spin_eV": 0.0}, "ground_state": {"method": "r²SCAN", "program": "dft", "energy_above_hull_meV_per_atom": 7, "magnetic_order": "antiferromagnetic"}, "notes_on_the_results": {"notes": ["Electrons, whose edge lies at the zone-boundary point k = (0, 0.5, 0.5): 0.70 mₑ along c, 0.70 along b and 54 along a, with a harmonic mean of 1.05. Their density-of-states mass, with all bands and valleys, is 2.20 mₑ. At the edge's own wavevector, the next band of its spin lies 0.03 eV higher. Among the states within 0.1 eV of the edge, that vertical distance falls to zero.", "Holes, whose edge lies at a point near k = (0, 0.48, 0): 0.33 mₑ along b, 0.51 along c and over 750 along a, with a harmonic mean of 0.61. Their density-of-states mass, with all bands and valleys, is 2.17 mₑ. At the edge's own wavevector, the next band of its spin lies 0.02 eV lower. Among the states within 0.1 eV of the edge, that vertical distance falls to zero.", "HSE06 puts the valence top at zone-boundary point k = (0.5, 0.5, 0), so the holes' masses may differ from these.", "The gap of these bands, 0.47 eV, is well under HSE06's, 2.77, but HSE06 can overstate the gaps of such compounds, so either may be the nearer.", "The remaining notes are on the crystal's structure and ground state.", "Without a U, the gap in r²SCAN of a compound with moments on an open d shell can be several times too narrow."]}, "run_times": {"this_property": ["r²SCAN single point with band energies, 7 runs (26 atoms, 147 k-points, spin-polarised): from 56 s (bands at 1 k-point) to 3.9 min (bands at 286 k-points) on 16 vCPUs (AMD EPYC), summing to 19 min.", "BoltzTraP2, band interpolation and Boltzmann transport (26 atoms, 8 bands, 845 irreducible k-points): 34 s on 4 vCPUs (AMD EPYC).", "Together these used 5.1 vCPU-hours."]}}